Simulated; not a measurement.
{"formula": "Ca2NiWO6", "space_group": "P2_1/c", "property": "phonon spectrum", "method": {"name": "harmonic phonons by finite displacements in r²SCAN+U", "program": "The DFT code for the forces and phonopy 4.13 for the interpolation, with our own scripts for the force constants and sums", "known_error": "In our tests of r²SCAN on magnetic insulators, mostly with a U, the highest optical frequency at Γ, without any longitudinal shift, was typically 1% from the measured one and at worst 35% (17 crystals), and the entropy, which lacks the spins' part, up to 22% too low (4)."}, "notes": ["The force constants are from frozen waves at 8 distinct wavevectors, on a superlattice that is at least 10 Å across.", "The LO–TO splitting is from Born charges and ε∞ found by perturbation theory with PBEsol+U, on the crystal as relaxed in PBEsol+U, with a U of 6.2 eV on Ni and 6.2 eV on W, so the longitudinal modes and the highest frequency are less sure than the rest.", "The sums over the modes are given whether or not the crystal survives to each temperature, and leave out anharmonicity, thermal expansion and the spins' part.", "An instability between the calculated wavevectors could be missed, as could a weak one to a uniform strain.", "The Debye temperature is that of a Debye spectrum with the same mean frequency, and can lie far from the usual one, which rests on the sound waves.", "The dispersion's lines are in the reciprocal axes of the conventional cell, and run from Γ up to the wave that doubles the primitive cell. A point with * is interpolated, which is least sure for the lowest branches, and can make a real mode imaginary. At ζ = 0 the longitudinal modes have their shift for that direction.", "Wavevectors q are in the reciprocal axes of the conventional cell.", "The values leave out spin–orbit coupling.", "The remaining notes are on the crystal's structure and ground state.", "In our tests on oxides of divalent Mn or Ni, the gap in r²SCAN with a U was mostly too narrow, by up to 1.8 eV.", "r²SCAN+U can choose the wrong magnetic order, or give one to a crystal that really has none."], "values": {"has_imaginary_modes": false, "highest_frequency_cm-1": 829, "optical_frequencies_at_gamma_cm-1": [88, 104, 144, 145, 158, 161, 172, 174, 174, 179, 190, 203, 204, 211, 213, 218, 219, 236, 239, 244, 252, 252, 256, 258, 265, 278, 288, 309, 316, 316, 318, 318, 329, 343, 354, 366, 404, 413, 423, 432, 466, 467, 472, 474, 494, 583, 587, 598, 603, 605, 606, 610, 610, 621, 740, 815, 829], "frequencies_at_zone_boundary_cm-1": {"q = (0, 0, 1/2)": [68, 68, 77, 77, 128, 128, 141, 141, 165, 165, 177, 177, 191, 191, 199, 199, 215, 215, 219, 219, 226, 226, 245, 245, 260, 260, 270, 270, 289, 289, 303, 303, 323, 323, 332, 332, 364, 364, 381, 381, 444, 444, 464, 464, 468, 468, 482, 482, 586, 586, 601, 601, 605, 605, 616, 616, 752, 752, 824, 824], "q = (1/2, 1/2, 1/2)": [82, 82, 92, 92, 139, 139, 140, 140, 150, 150, 162, 162, 164, 164, 189, 189, 194, 194, 206, 206, 234, 234, 244, 244, 260, 260, 277, 277, 298, 298, 322, 322, 324, 324, 358, 358, 402, 402, 405, 405, 415, 415, 436, 436, 472, 472, 498, 498, 593, 593, 601, 601, 610, 610, 621, 621, 734, 734, 817, 817], "q = (1/2, 0, 0)": [83, 90, 94, 108, 119, 124, 124, 131, 137, 158, 164, 182, 189, 196, 200, 202, 210, 214, 222, 229, 230, 233, 236, 251, 260, 261, 262, 266, 277, 287, 291, 316, 325, 330, 331, 338, 365, 377, 383, 385, 422, 430, 452, 463, 463, 476, 508, 508, 553, 564, 575, 576, 622, 627, 637, 644, 754, 758, 823, 824], "q = (0, 1/2, 1/2)": [86, 86, 96, 96, 119, 119, 123, 123, 147, 147, 180, 180, 198, 198, 208, 208, 214, 214, 221, 221, 232, 232, 251, 251, 267, 267, 273, 273, 287, 287, 308, 308, 316, 316, 344, 344, 356, 356, 387, 387, 435, 435, 460, 460, 461, 461, 497, 497, 564, 564, 573, 573, 630, 630, 638, 638, 759, 759, 822, 822], "q = (0, 1/2, 0)": [88, 88, 99, 99, 115, 115, 141, 141, 161, 161, 170, 170, 177, 177, 192, 192, 199, 199, 236, 236, 237, 237, 245, 245, 273, 273, 275, 275, 284, 284, 307, 307, 336, 336, 350, 350, 359, 359, 382, 382, 435, 435, 447, 447, 477, 477, 490, 490, 572, 572, 600, 600, 613, 613, 633, 633, 751, 751, 821, 821], "q = (1/2, 0, 1/2)": [92, 92, 93, 93, 119, 119, 138, 138, 156, 156, 163, 163, 182, 182, 202, 202, 210, 210, 220, 220, 244, 244, 246, 246, 254, 254, 262, 262, 292, 292, 308, 308, 321, 321, 335, 335, 376, 376, 392, 392, 428, 428, 446, 446, 487, 487, 494, 494, 560, 560, 610, 610, 616, 616, 626, 626, 748, 748, 822, 822], "q = (1/2, 1/2, 0)": [101, 101, 104, 104, 115, 115, 135, 135, 143, 143, 153, 153, 183, 183, 188, 188, 205, 205, 220, 220, 227, 227, 234, 234, 263, 263, 278, 278, 298, 298, 328, 328, 339, 339, 351, 351, 390, 390, 401, 401, 422, 422, 431, 431, 481, 481, 490, 490, 583, 583, 602, 602, 605, 605, 633, 633, 743, 743, 818, 818]}, "dispersion_cm-1": {"(ζ, 0, 0)": {"ζ = 0": [0, 0, 0, 88, 104, 144, 145, 158, 161, 172, 174, 174, 184, 190, 204, 207, 211, 213, 218, 219, 239, 244, 249, 252, 256, 258, 258, 265, 278, 301, 309, 316, 318, 318, 321, 330, 343, 358, 404, 413, 423, 431, 466, 467, 472, 474, 482, 494, 584, 587, 598, 605, 605, 606, 610, 621, 740, 745, 815, 829], "ζ = 1/4*": [64, 71, 91, 102, 113, 123, 143, 146, 150, 167, 169, 171, 185, 188, 193, 193, 204, 211, 224, 226, 229, 244, 244, 250, 264, 265, 267, 272, 276, 291, 310, 313, 317, 320, 326, 331, 363, 367, 386, 403, 425, 428, 451, 460, 475, 486, 493, 497, 562, 574, 589, 597, 615, 618, 623, 624, 750, 752, 818, 828], "ζ = 1/2": [83, 90, 94, 108, 119, 124, 124, 131, 137, 158, 164, 182, 189, 196, 200, 202, 210, 214, 222, 229, 230, 233, 236, 251, 260, 261, 262, 266, 277, 287, 291, 316, 325, 330, 331, 338, 365, 377, 383, 385, 422, 430, 452, 463, 463, 476, 508, 508, 553, 564, 575, 576, 622, 627, 637, 644, 754, 758, 823, 824]}, "(0, ζ, 0)": {"ζ = 0": [0, 0, 0, 88, 104, 144, 146, 158, 161, 172, 174, 175, 179, 190, 203, 204, 213, 215, 218, 221, 236, 239, 244, 252, 256, 258, 264, 265, 279, 288, 309, 316, 316, 318, 329, 337, 354, 366, 397, 404, 423, 432, 454, 466, 472, 474, 480, 494, 583, 598, 603, 605, 606, 610, 610, 621, 740, 741, 815, 829], "ζ = 1/4*": [51, 58, 90, 95, 106, 127, 143, 149, 163, 166, 170, 172, 174, 184, 196, 200, 206, 212, 223, 227, 230, 239, 240, 252, 263, 266, 273, 276, 283, 284, 307, 311, 330, 332, 333, 342, 357, 370, 384, 395, 424, 435, 452, 457, 474, 475, 486, 492, 579, 583, 590, 606, 608, 617, 626, 628, 744, 746, 816, 828], "ζ = 1/2": [88, 88, 99, 99, 115, 115, 141, 141, 161, 161, 170, 170, 177, 177, 192, 192, 199, 199, 236, 236, 237, 237, 245, 245, 273, 273, 275, 275, 284, 284, 307, 307, 336, 336, 350, 350, 359, 359, 382, 382, 435, 435, 447, 447, 477, 477, 490, 490, 572, 572, 600, 600, 613, 613, 633, 633, 751, 751, 821, 821]}, "(0, 0, ζ)": {"ζ = 0": [0, 0, 0, 88, 104, 144, 145, 158, 163, 172, 174, 174, 190, 198, 203, 204, 211, 213, 218, 219, 238, 239, 246, 252, 256, 258, 265, 272, 278, 289, 309, 316, 316, 318, 318, 341, 343, 366, 404, 413, 423, 430, 459, 466, 467, 472, 474, 494, 584, 587, 598, 604, 605, 606, 610, 621, 740, 751, 815, 829], "ζ = 1/4*": [38, 42, 71, 84, 98, 142, 149, 150, 160, 163, 179, 186, 188, 196, 201, 202, 207, 208, 218, 221, 233, 238, 241, 253, 257, 262, 263, 273, 280, 293, 305, 307, 318, 322, 325, 338, 348, 366, 393, 396, 436, 437, 461, 467, 470, 470, 473, 490, 585, 587, 599, 603, 604, 606, 612, 620, 745, 753, 818, 828], "ζ = 1/2": [68, 68, 77, 77, 128, 128, 141, 141, 165, 165, 177, 177, 191, 191, 199, 199, 215, 215, 219, 219, 226, 226, 245, 245, 260, 260, 270, 270, 289, 289, 303, 303, 323, 323, 332, 332, 364, 364, 381, 381, 444, 444, 464, 464, 468, 468, 482, 482, 586, 586, 601, 601, 605, 605, 616, 616, 752, 752, 824, 824]}}, "density_of_states": {"bin_width_cm-1": 50, "percent_of_modes": [0, 5, 9, 12, 13, 11, 10, 6, 6, 8, 0, 6, 7, 0, 2, 1, 3]}, "mean_frequency_cm-1": 348, "mean_frequency_by_element_cm-1": {"Ca": 212, "Ni": 220, "W": 195, "O": 440}, "debye_temperature_of_the_mean_frequency_K": 667, "widest_gap_cm-1": 90, "branch_groups": [{"branches": 48, "range_cm-1": [0, 509], "kinetic_energy_percent": {"O": 51, "Ca": 25, "Ni": 12, "W": 12}}, {"branches": 8, "range_cm-1": [553, 644], "kinetic_energy_percent": {"O": 97}}, {"branches": 2, "range_cm-1": [734, 760], "kinetic_energy_percent": {"O": 94}}, {"branches": 2, "range_cm-1": [815, 829], "kinetic_energy_percent": {"O": 99}}], "zero_point_energy_meV_per_atom": 64.7, "vibrational_free_energy_meV_per_atom": {"50 K": 65, "100 K": 63, "200 K": 55, "298 K": 38, "600 K": -48, "1000 K": -219}, "vibrational_entropy_J_per_K_mol_atoms": {"50 K": 1.0, "100 K": 4.4, "200 K": 12.5, "298 K": 19.5, "600 K": 34.6, "1000 K": 46.7}, "isochoric_heat_capacity_J_per_K_mol_atoms": {"50 K": 2.5, "100 K": 7.9, "200 K": 15.6, "298 K": 19.4, "600 K": 23.2, "1000 K": 24.3}, "isochoric_specific_heat_at_298_K_J_per_g_K": 0.463, "mean_on_site_force_constant_N_per_m": {"Ca": 124, "Ni": 185, "W": 641, "O": 215}, "rms_displacement_along_one_axis_at_298_K_Å": {"Ca": 0.083, "Ni": 0.065, "W": 0.056, "O": 0.08}, "rms_displacement_along_one_axis_at_0_K_Å": {"Ca": 0.048, "Ni": 0.038, "W": 0.026, "O": 0.055}, "rms_displacement_by_axis_at_298_K_Å": {"Ca": {"a": 0.083, "b": 0.081, "c": 0.085}, "Ni": {"a": 0.066, "b": 0.065, "c": 0.063}, "W": {"a": 0.057, "b": 0.056, "c": 0.056}, "O": {"a": 0.079, "b": 0.079, "c": 0.08}}}, "structure": {"cell": {"a": 5.388, "b": 5.553, "c": 9.351, "beta": 124.8}, "sites": [["Ca", "4e", 0.2348, 0.0535, 0.7476], ["Ni", "2a", 0, 0, 0], ["W", "2d", 0.5, 0, 0.5], ["O", "4e", 0.1682, 0.1942, 0.4559], ["O", "4e", 0.2599, 0.7156, 0.4505], ["O", "4e", 0.3497, 0.0279, 0.2591]], "relaxed_in": "r²SCAN+U (U = 2.4 eV on Ni and 3 eV on W)", "starting_structure": "a measured one from the Crystallography Open Database"}, "ground_state": {"method": "r²SCAN+U", "program": "dft", "energy_above_hull_meV_per_atom": 0, "magnetic_order": "antiferromagnetic"}, "notes_on_the_results": {"notes": ["The optical frequencies at Γ are without the shift of the longitudinal modes, which takes none above the highest.", "The zone's boundary is listed only where a wave doubles the cell. The softest mode there has 52% of its kinetic energy on W, 20% on O, 17% on Ca and 11% on Ni, and moves the atoms mostly along a.", "The forces are those of its calculated antiferromagnetic order at 0 K."]}, "run_times": {"this_property": ["r²SCAN+U single point, 146 runs (spin-polarised): from 29 s (40 atoms, 32 k-points) to 3.3 min (80 atoms, 16 k-points) on 16 vCPUs (AMD EPYC), summing to 3.5 h.", "PBEsol+U single point, 2 runs (40 atoms, spin-polarised): 11 s (24 k-points) and 39 s (96 k-points) on 16 vCPUs (AMD EPYC).", "PBEsol+U relaxation (40 atoms, 24 k-points, spin-polarised, 5 steps): 17 s on 16 vCPUs (AMD EPYC).", "PBEsol+U single point with band energies, 2 runs (40 atoms, 96 k-points, spin-polarised): 47 s (bands at 32 k-points) and 69 s (bands at 73 k-points) on 16 vCPUs (AMD EPYC).", "PBEsol+U DFPT permittivity and Born charges with their ground state (40 atoms, 24 k-points, 96-point k-mesh for the field's response in a reduced basis, spin-polarised): 12 min on 16 vCPUs (AMD EPYC).", "phonopy, phonon spectrum and thermal properties from given force constants (20 atoms): 6 s on 4 vCPUs (AMD EPYC).", "phonopy, phonon density of states from given force constants (20 atoms): 4 s on 4 vCPUs (AMD EPYC).", "phonopy, phonon dispersion from given force constants (20 atoms): 2 s on 4 vCPUs (AMD EPYC).", "Together these used 61 vCPU-hours."]}}